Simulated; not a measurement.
{"formula": "Rb3KZn2F9", "space_group": "P-3m1", "property": "Bader charges", "method": {"name": "r²SCAN, with Bader's analysis of the density", "program": "our DFT code", "known_error": "In our tests on over 100 crystals, our DFT code's and VASP's mean charges of an element differed by 0.01 e in the median, and by about 0.3 e at most, in perchlorates, where our DFT code's match a calculation with all the electrons."}, "notes": ["A Bader charge is not an oxidation state: in a salt it's usually smaller, and in an alloy it also counts how the atoms share the space.", "Our own script averages the atoms' charges, and gives any maximum of the density on a bond between two like atoms of a non-metal or metalloid to those atoms.", "Electrons between the atoms, as in an electride, count as an atom's unless the density has a maximum there.", "The remaining notes are on the crystal's structure and ground state.", "Without a U, r²SCAN can turn an insulating oxide or halide with moments into a metal.", "r²SCAN can give a metal moments that are too large, or that the real one lacks, and can choose the wrong order."], "caution": "The crystal's structure or ground state is in some doubt; see the notes after the results.", "values": {"mean_charges_e": {"Rb": 0.91, "K": 0.88, "Zn": 1.62, "F": -0.76}, "mean_basin_volumes_Å3": {"Rb": 24.6, "K": 16.6, "Zn": 8.0, "F": 14.6}}, "structure": {"cell": {"a": 5.987, "c": 7.655}, "sites": [["Rb", "1a", 0, 0, 0], ["Rb", "2d", "1/3", "2/3", 0.3308], ["K", "1b", 0, 0, 0.5], ["Zn", "2d", "1/3", "2/3", 0.853], ["F", "3e", 0.5, 0, 0], ["F", "6i", 0.1811, 0.8189, 0.7086]], "relaxed_in": "r²SCAN", "starting_structure": "a calculated one from the Alexandria database"}, "ground_state": {"method": "r²SCAN", "program": "our DFT code", "energy_above_hull_meV_per_atom": 11, "magnetic_order": "ferromagnetic", "kind_of_order_is_decided_in_this_method": false}, "notes_on_the_results": {"notes": ["The remaining notes are on the crystal's structure and ground state.", "The magnetic order is undecided, since the lowest states are too close to rank with confidence.", "The Zn ions lie on a symmetry axis and, by a rough count from the net moment, may have their d level partly filled. Uniform strains that split it led to no clearly lower state, but no run started from a Jahn–Teller distortion that alternates from ion to ion. So r²SCAN could have missed a gap that needs such a distortion, or an order of the orbitals or charges.", "The ground state's Fermi level lies about 0.2 eV below a gap of about 5.7 eV, with 1 hole between them for every 15 atoms."]}, "run_times": {"this_property": ["Our DFT code, r²SCAN single point with Bader charges (15 atoms, 486 k-points, spin-polarised): 44 s on 16 vCPUs (Intel Xeon)."]}}